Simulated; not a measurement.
{"formula": "(PCl4)(ICl2)", "space_group": "P-42_1m", "property": "band gap", "method": {"name": "HSE06, without phonons or spin–orbit coupling, but for the values that name the coupling", "program": "dft", "known_error": ""}, "notes": ["HSE06's band edges were sought on its k-mesh, at points where the ground state's bands lie at or near their edges, and where its own levels pointed to a narrower gap. So a place that symmetry doesn't fix is usually taken from those bands, and is only rough.", "The change that spin–orbit coupling makes to the gap is from HSE06 made self-consistent with it.", "Coordinates of k are in the reciprocal axes of the conventional cell."], "values": {"band_gap_eV": 3.27, "gap_type": "indirect", "valence_top_at": "near k = (0.33, 0.33, 0)", "conduction_bottom_at": "Z", "least_direct_gap_eV": 3.36, "least_direct_gap_at": "near k = (0.08, 0.08, 0.5)", "band_gap_with_spin_orbit_eV": 3.04, "least_direct_gap_with_spin_orbit_eV": 3.14}, "structure": {"cell": {"a": 9.27, "c": 5.591}, "sites": [["P", "2a", 0, 0, 0], ["I", "2c", 0, 0.5, 0.3345], ["Cl", "4e", 0.1957, 0.6957, 0.3369], ["Cl", "8f", 0.0859, 0.8551, 0.7894]], "relaxed_in": "r²SCAN+rVV10", "starting_structure": "a calculated one from the Materials Project"}, "ground_state": {"method": "r²SCAN+rVV10", "program": "dft", "energy_above_hull_meV_per_atom": 0, "band_gap_eV": 2.43, "band_gap_with_spin_orbit_eV": 2.22, "magnetic_order": "none"}, "run_times": {"this_property": ["HSE06 single point with band energies, 2 runs (16 atoms): 15 s (8 k-points, bands at 3 k-points) and 34 s (36 k-points, bands at 6 k-points) on 16 vCPUs (AMD EPYC).", "HSE06+SOC single point with band energies (16 atoms, 8 k-points, bands at 3 k-points): 84 s on 16 vCPUs (AMD EPYC).", "Together these used 35 vCPU-minutes."]}}